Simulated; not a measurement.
{"formula": "Zn8TeSe7", "space_group": "F-43m", "property": "self-trapping of a carrier as a small polaron", "of": {"carrier": "electron"}, "method": {"name": "r²SCAN supercell at one k-point, searched from several distortions in PBEsol, with the carrier's self-interaction avoided by taking its energy from an orbital of the distorted, neutral cell and its forces from a run with a twentieth of it", "program": "VASP 6.6.1, with our DFT code for the permittivities", "known_error": "In 34 cases in oxides and halides, of which only three were free holes, it agreed with measurement on whether a carrier traps itself."}, "notes": ["A starting distortion around a single atom was calculated for Zn, and for no other element.", "Only a few of the crystal's bonds and sites were distorted, so a trap elsewhere isn't ruled out.", "The values leave out spin–orbit coupling.", "The remaining notes are on the crystal's structure and ground state.", "The gap in r²SCAN is typically 20 to 30% too narrow, by our tests.", "With spin–orbit coupling a gap in r²SCAN is usually too narrow, so it needn't be nearer the real one than the gap without."], "structure": {"cell": {"a": 11.449}, "sites": [["Zn", "16e", 0.1299, 0.1299, 0.1299], ["Zn", "16e", 0.6247, 0.6247, 0.6247], ["Te", "4a", 0, 0, 0], ["Se", "4b", 0.5, 0.5, 0.5], ["Se", "24g", 0.5005, 0.25, 0.25]], "relaxed_in": "r²SCAN", "starting_structure": "an ordered model of a disordered alloy, made by putting other elements into a structure from the Materials Project or the Crystallography Open Database and relaxing it with the learned potential PET-OMat"}, "values": {"trapping_energy_eV": 0.0}, "ground_state": {"method": "r²SCAN", "program": "our DFT code", "energy_above_hull_meV_per_atom": 13, "magnetic_order": "none"}, "notes_on_the_results": {"notes": ["The supercell has 64 atoms, and its images lie 11.4 Å apart. In that cell, at one mean-value k-point, away from Γ, VASP relaxed three starting distortions with PBEsol, in which none bound the electron, and then the likeliest of them with r²SCAN. In r²SCAN, at that k-point, the undistorted cell's lowest empty orbital is 50% on Zn and 48% on Se, counting only what lies within spheres about the atoms, which would miss much of it if it is s-like.", "No self-trapped electron was found. From the likeliest starting structure it spread too far to count as localised in both functionals, even when the forces that it exerts on the atoms were artificially increased. So the trapping energy is given as 0. A large polaron, wider than the cell, isn't ruled out."]}, "run_times": {"this_property": ["Our DFT code, r²SCAN single point (16 atoms, 3×3×3 k-mesh): 9 s on 4 vCPUs (Intel Xeon 6975P-C).", "Our DFT code, r²SCAN DFPT Γ-point phonons, permittivity and Born charges with their ground state (16 atoms, 4×4×4 k-mesh, 4×4×4 k-mesh for the density and further k-points of its own for the field's response): 81 s on 16 vCPUs (AMD EPYC)."]}}